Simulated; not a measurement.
{"formula": "Ta2PtS6", "space_group": "C2/m", "property": "plasma frequency and Fermi velocity", "method": {"name": "r²SCAN+rVV10", "program": "The DFT code and BoltzTraP2 26.3.1", "known_error": "In our tests on 28 metals, its plasma frequencies missed the measured ones by 13% in the median and were mostly too high, most of all in the magnets Fe and FeSn, at 1.7 and 2.6 times the measured."}, "notes": ["BoltzTraP2 interpolated the bands from 908 irreducible k-points. The sums over the Fermi surface are at 300 K, without spin–orbit coupling. The plasma frequency is Drude's, unscreened. All electrons are taken to have one mean free path λ, which isn't calculated. Correlations that make electrons heavier are left out."], "caution": "Some of these results are doubtful; see the notes after them.", "values": {"plasma_frequency_eV": 1.78, "rms_fermi_velocity_1e5_m_per_s": 4.32, "resistivity_times_mean_free_path_1e-16_ohm_m2": 72.3, "lowest_plasma_frequency_eV": 0.2, "highest_plasma_frequency_eV": 2.94, "resistivity_times_mean_free_path_along_best_axis_1e-16_ohm_m2": 27.3, "resistivity_times_mean_free_path_along_worst_axis_1e-16_ohm_m2": null}, "structure": {"cell": {"a": 11.933, "b": 3.276, "c": 9.978, "beta": 115.95}, "sites": [["Pt", "2a", 0, 0, 0], ["Ta", "4i", 0.3164, 0, 0.7067], ["S", "4i", 0.0119, 0, 0.2405], ["S", "4i", 0.2169, 0, 0.1275], ["S", "4i", 0.339, 0, 0.4586]], "relaxed_in": "r²SCAN+rVV10", "starting_structure": "a calculated one from the Open Quantum Materials Database"}, "ground_state": {"method": "r²SCAN+rVV10", "program": "dft", "energy_above_hull_meV_per_atom": 0, "magnetic_order": "none"}, "notes_on_the_results": {"notes": ["The plasma frequency is 2.94 eV along b, 0.89 at 11° from the normal to the ab plane and 0.20 at 11° from a, with a root mean square of 1.78. On their own k-mesh, these sums have 0.13 states per eV and atom at the Fermi level.", "The resistivity times λ is 27.3 × 10⁻¹⁶ Ω m² along b, 220 at 11° from the normal to the ab plane and 3900 at 11° from a, with a harmonic mean of 72.3. A product of over 999 isn't given as a value, since it is only rough, and the k-mesh's noise can make it far too low.", "A plasma frequency under 0.2 eV may be mostly the k-mesh's noise."]}, "run_times": {"this_property": ["r²SCAN+rVV10 single point with band energies, 5 runs (9 atoms, 288 k-points): from 8 s (bands at 125 k-points) to 17 s (bands at 908 k-points) on 16 vCPUs (AMD EPYC), summing to 60 s.", "BoltzTraP2, band interpolation and Boltzmann transport, 3 runs (9 atoms, 3 bands): from 2 s (125 irreducible k-points) to 5 s (908 irreducible k-points) on 4 vCPUs (AMD EPYC), summing to 10 s.", "Together these used 17 vCPU-minutes."]}}